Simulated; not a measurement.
{"formula": "HfTi4Rh", "space_group": "C2/m", "property": "relaxed structure and formation energy", "method": {"name": "r²SCAN", "program": "dft", "known_error": "On alloys and other crystals with few anions or none in our tests, it missed measured formation enthalpies by 0.05 eV per atom and volumes by 1.5% on average. Its competing phases and elements may have used any of our builds. Put on one zero, their energies agreed within 0.13 meV per atom in nine of ten, but about one magnetic run in fifty ended in another state."}, "notes": ["A learned potential took the relaxation's first steps, and DFT finished it. No distortion of lower symmetry was looked for, except any that an order of spins or orbitals brings, so the crystal may be unstable against one.", "The values with spin–orbit coupling rest on a further run, with no atom moved and the spins started along c. All the others leave it out.", "The hull is built from a list of measured and predicted phases of these elements, in the same method. Most of those were relaxed by a learned potential and then loosely by DFT, which in a few left the potential's cell as it was.", "In our tests the cohesive energies of 22 transition metals missed by 0.4 eV per atom on average, and a compound carries its elements' errors in proportion.", "The states at the Fermi level are averaged over about 0.1 eV.", "A label such as Ti1 counts that element's sites, in the structure's order.", "The formation energy is relative to hcp Hf, ω-Ti (lower in r²SCAN than its usual form) and fcc Rh.", "Our list of phases has no other structure of this formula, so none was compared."], "caution": "Some of these results are doubtful; see the notes after them.", "values": {"formation_energy_eV_per_atom": -0.307, "energy_above_hull_meV_per_atom": 35, "cohesive_energy_eV_per_atom": 5.4, "band_gap_eV": 0.0, "states_at_fermi_level_per_eV_per_atom": 0.8, "unenhanced_sommerfeld_coefficient_mJ_per_K2_per_mol_of_atoms": 1.88, "density_g_per_cm3": 7.64, "volume_Å3_per_atom": 17.13, "magnetic_order": "antiferromagnetic", "kind_of_order_is_decided_in_this_method": false, "net_moment_μB_per_formula_unit": 0.0, "formation_energy_with_spin_orbit_eV_per_atom": -0.31, "band_gap_with_spin_orbit_eV": 0.0, "states_at_fermi_level_with_spin_orbit_per_eV_per_atom": 0.81, "dimensions_of_bonding": 3, "is_polar": false, "nearest_neighbours_Å": {"Ti–Rh": 2.55, "Ti–Ti": 2.68, "Hf–Rh": 2.75}, "neighbours": {"Hf": "2 Rh at 2.75 Å and 12 Ti at 2.92 to 3.20 Å", "Ti1": "1 Rh at 2.55 Å, 7 Ti at 2.68 to 3.08 Å and 3 Hf (2 at 2.93 and 1 at 3.20 Å)", "Ti2": "8 Ti at 2.68 to 3.16 Å, 2 Rh at 2.78 Å and 3 Hf (1 at 2.92 and 2 at 3.19 Å)", "Rh": "6 Ti (2 at 2.55 and 4 at 2.78 Å) and 2 Hf at 2.75 Å"}, "lowest_mixture_of_other_formulas": [{"formula": "Hf2Ti3Rh", "space_group": "R-3m", "share_of_atoms": 0.5, "formation_energy_eV_per_atom": -0.351, "structure_is_by_analogy": true}, {"formula": "Ti2Rh", "space_group": "I4/mmm", "share_of_atoms": 0.25, "formation_energy_eV_per_atom": -0.667, "structure_is_from": "the Materials Project"}, {"formula": "Ti", "share_of_atoms": 0.25}], "energy_above_that_mixture_meV_per_atom": 35}, "structure": {"cell": {"a": 9.713, "b": 4.567, "c": 5.503, "beta": 122.64}, "sites": [["Hf", "2a", 0, 0, 0], ["Ti", "4i", 0.3002, 0, 0.6581], ["Ti", "4i", 0.3436, 0, 0.1827], ["Rh", "2c", 0, 0, 0.5]], "relaxed_in": "r²SCAN", "before_relaxation": {"source": "a calculated one from the Alexandria database", "space_group": "C2/m", "cell": {"a": 9.756, "b": 4.561, "c": 5.53, "beta": 123}, "sites": [["Hf", "2a", 0, 0, 0], ["Ti", "4i", 0.3009, 0, 0.6572], ["Ti", "4i", 0.3429, 0, 0.1818], ["Rh", "2c", 0, 0, 0.5]]}}, "notes_on_the_results": {"notes": ["The magnetic order is undecided, since the lowest states are too close to rank with confidence. DFT often gives a metal weak moments that the real one lacks, so this one's may not be real."]}, "run_times": {"relaxation_and_ground_state": ["The learned potential PET-MAD, first guess at the structure, which DFT may not use (6 atoms): 11 s on 4 vCPUs (AMD EPYC).", "r²SCAN single point, 15 runs (6 atoms): from 10 s (100 k-points, spin-polarised) to 59 s (480 k-points, spin-polarised, light settings) on 4 vCPUs (AMD EPYC), summing to 7.2 min.", "r²SCAN single point, 2 runs (spin-polarised): 24 s (12 atoms, 240 k-points, light settings) and 24 s (6 atoms, 864 k-points) on 16 vCPUs (AMD EPYC).", "r²SCAN relaxation, 2 runs (6 atoms, 384 k-points): 16 s (8 steps) and 22 s (spin-polarised, 6 steps) on 16 vCPUs (AMD EPYC).", "r²SCAN single point with band energies (6 atoms, 864 k-points, bands at 546 k-points, spin-polarised): 36 s on 16 vCPUs (AMD EPYC).", "r²SCAN single point with density of states (6 atoms, 196 k-points, 1,568-point k-mesh for the density of states, spin-polarised): 20 s on 16 vCPUs (AMD EPYC).", "r²SCAN+SOC single point with density of states (6 atoms, 196 k-points, 1,568-point k-mesh for the density of states): 74 s on 16 vCPUs (AMD EPYC).", "Together these used 87 vCPU-minutes."]}}